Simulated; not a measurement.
{"formula": "HfPt2Ga2", "space_group": "Pmmn", "property": "plasma frequency and Fermi velocity", "method": {"name": "r²SCAN", "program": "The DFT code and BoltzTraP2 26.3.1", "known_error": "In our tests on 28 metals, its plasma frequencies missed the measured ones by 13% in the median and were mostly too high, most of all in the magnets Fe and FeSn, at 1.7 and 2.6 times the measured."}, "notes": ["BoltzTraP2 interpolated the bands from 1331 irreducible k-points. The sums over the Fermi surface are at 300 K, without spin–orbit coupling. The plasma frequency is Drude's, unscreened. All electrons are taken to have one mean free path λ, which isn't calculated. Correlations that make electrons heavier are left out."], "structure": {"origin_choice": 2, "cell": {"a": 4.343, "b": 4.38, "c": 9.388}, "sites": [["Hf", "2a", 0.25, 0.25, 0.1878], ["Pt", "2b", 0.25, 0.75, 0.0301], ["Pt", "2b", 0.25, 0.75, 0.6487], ["Ga", "2a", 0.25, 0.25, 0.5121], ["Ga", "2a", 0.25, 0.25, 0.8177]], "relaxed_in": "r²SCAN", "starting_structure": "a calculated one from the Alexandria database"}, "values": {"plasma_frequency_eV": 4.16, "rms_fermi_velocity_1e5_m_per_s": 5.18, "resistivity_times_mean_free_path_1e-16_ohm_m2": 16.1, "lowest_plasma_frequency_eV": 2.61, "highest_plasma_frequency_eV": 4.82, "resistivity_times_mean_free_path_along_best_axis_1e-16_ohm_m2": 12.2, "resistivity_times_mean_free_path_along_worst_axis_1e-16_ohm_m2": 36.1}, "ground_state": {"method": "r²SCAN", "program": "dft", "energy_above_hull_meV_per_atom": 90, "magnetic_order": "none"}, "notes_on_the_results": {"notes": ["The plasma frequency is 4.82 eV along b, 4.66 along a and 2.61 along c, with a root mean square of 4.16. On their own k-mesh, these sums have 0.44 states per eV and atom at the Fermi level.", "The resistivity times λ is 12.2 × 10⁻¹⁶ Ω m² along b, 13.2 along a and 36.1 along c, with a harmonic mean of 16.1."]}, "run_times": {"this_property": ["r²SCAN single point with band energies, 7 runs (10 atoms, 252 k-points): from 14 s (bands at 320 k-points) to 25 s (bands at 512 k-points) on 16 vCPUs, summing to 2.2 min.", "BoltzTraP2, band interpolation and Boltzmann transport, 4 runs (10 atoms, 6 bands): from 5 s (198 irreducible k-points) to 12 s (1,331 irreducible k-points) on 4 vCPUs (AMD EPYC), summing to 29 s.", "Together these used 37 vCPU-minutes."]}}